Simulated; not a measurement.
{"formula": "TlAgMnI4", "space_group": "I-4", "property": "magnetocrystalline anisotropy and orbital moments", "method": {"name": "r²SCAN with spin–orbit coupling, in the projected form, by second variation", "program": "dft", "known_error": "On insulators with first-row d³ or high-spin d⁵ ions in our tests, it missed the measured anisotropy by up to 0.35 meV per magnetic atom. On eight of those in the DFT code, second variation missed by up to 0.13 meV, which was half of that crystal's measured value, and gave the wrong sign for one with a tiny anisotropy. r²SCAN has no unique form for spins that can tilt. On 60 random magnets with small cells, in the DFT code but with older PAW data and coarser k-meshes, the spin–orbit part in its multicollinear form, which we trust less, differed from the projected form's by a median of 21%, and had the other sign for 6. In the projected form, second variation came within 10% of self-consistent runs for 56 of the 58 of those that had both."}, "notes": ["In the calculated order, spins are opposed in all of the Mn–Mn pairs at 7.05 Å and in none at 7.82 Å. The real crystal's pattern can be another.", "Spin–orbit coupling is added to the collinear state by second variation. In r²SCAN the spin moments within atomic spheres are Mn ±4.50 μB. This calculation leaves out the U, so its moments and gap differ from the ground state's. Without spin–orbit coupling, and on a rough k-mesh, the gap is about 2.5 eV.", "With so heavy an element, second variation can be a third off a self-consistent result.", "None of the insulators with first-row d³ or high-spin d⁵ ions that we set against measurement had a measured anisotropy over 0.3 meV per magnetic atom. Where the calculated one was larger, PBE and r²SCAN have differed by as much as a factor of two or three.", "The anisotropy is for 0 K, and includes the dipolar energy. We haven't tested the orbital moments against measurements.", "The remaining notes are on the crystal's structure and ground state.", "In our tests on five chlorides and bromides, the gap in r²SCAN with a U was up to 1.5 eV too narrow.", "With spin–orbit coupling a gap in r²SCAN+U+rVV10 is usually too narrow, so it needn't be nearer the real one than the gap without.", "r²SCAN+U+rVV10 can choose the wrong magnetic order, or give one to a crystal that really has none."], "caution": "The crystal's structure or ground state is in some doubt; see the notes after the results.", "structure": {"cell": {"a": 7.822, "c": 8.742}, "sites": [["Tl", "2a", 0, 0, 0], ["Ag", "2b", 0, 0, 0.5], ["Mn", "2c", 0, 0.5, 0.25], ["I", "8g", 0.2064, 0.2269, 0.331]], "relaxed_in": "r²SCAN+U+rVV10 (U = 1.7 eV on Mn)", "starting_structure": "a calculated one from the Alexandria database"}, "values": {"anisotropy_constant_MJ_per_m3": 0.45, "anisotropy_energy_meV_per_magnetic_atom": 0.75, "easy_axis": "c", "direction_is_clear_of_the_known_error": true, "orbital_moments_μB": {"spins along c": {"Mn": 0.039}, "spins along a": {"Mn": 0.017}}}, "ground_state": {"method": "r²SCAN+U+rVV10", "program": "dft", "energy_above_hull_meV_per_atom": 73, "magnetic_order": "antiferromagnetic"}, "notes_on_the_results": {"notes": ["The easy axis is c. Spins at right angles to it, along a, cost 0.75 meV per magnetic atom more, so K = 0.45 MJ/m³.", "In meV per magnetic atom, the energy along a less that along c is made of +0.76 from spin–orbit coupling in second variation and −0.01 from the dipolar fields between the atoms (without a sample's shape). Half the change in each element's spin–orbit energy is Tl −0.01, Ag −0.01, Mn +0.38, I +0.37. That splits what two elements cause together equally between them, and would add up to the first part if second order were exact.", "Orbital moments are means over a site's atoms, projected on orthogonalised (Löwdin) atomic orbitals, in second variation, and positive where parallel to the atom's spin.", "The dipolar part is summed over the spin density of the run without spin–orbit coupling. It leaves out each atom's field on itself, taking an atom to be all the points that lie nearest to it. With touching spheres as the atoms, it would be +0.00 meV per magnetic atom, in place of −0.01.", "In its projected form, r²SCAN sees the spin density only along the direction that is being tested, so a tilt of the spins away from that direction has no exchange field.", "The finest k-mesh has 216 points, with a smearing of 0.05 eV. The directions are compared by their free energies at that smearing. The PAW data and the cutoff, of 528 eV, are the defaults of the DFT code.", "The remaining notes are on the crystal's structure and ground state.", "The crystal's relaxation moved far from the starting structure.", "The spins lie 7.0 Å or more apart and hardly couple, so they would be paramagnetic at all but the lowest temperatures."]}, "run_times": {"this_property": ["r²SCAN single point (14 atoms, 3×3×3 k-mesh, spin-polarised): 32 s on 8 vCPUs (Intel Xeon).", "NumPy and SciPy, dipolar sum over the spin density: 18 s on 8 vCPUs (Intel Xeon).", "r²SCAN single point with force-theorem magnetic anisotropy, continued from the converged state (14 atoms, 3×3×3 k-mesh, 6×6×6 k-mesh for the non-self-consistent bands, spin-polarised): 4.8 min on 8 vCPUs (Intel Xeon).", "Together these used 45 vCPU-minutes."]}}